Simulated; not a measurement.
{"molecule": "Re(OH)2", "what": "The cross section and rate for the ionisation of dihydroxorhenium by electrons, with its polarisability, in the gas", "formula": "H2O2Re", "ligands": {"OH": "hydroxo"}, "about": "Each species is calculated as one molecule in vacuum, in its lowest form found. Molecules are chosen to fill series, and some have never been made.", "series": ["The ions of M(OH)2, in the gas", "The ions of ReX2, in the gas", "The ions of Re(OH)ₙ, in the gas"], "method": {"structure": "The lowest form found of the neutral, a quartet, from starts that the learned potential OrbMol-v2 proposed. It was relaxed in ωB97X-D3(BJ), in PySCF.", "cross_section": "The binary-encounter-Bethe (BEB) model of Kim and Rudd (Phys. Rev. A 50, 3954), a formula with no fitted constant, on the binding and kinetic energies of Hartree–Fock orbitals from PySCF 2.15.1. Those are in def2-TZVP. The level with the largest share (95%) of the orbital that ωB97X-D3(BJ)'s ion lacks is moved to ωB97M-V's vertical ionisation energy, as is any that lies above that, and the others keep Hartree–Fock's energies, which are often too deep. The rates depend strongly on those levels, so they're rougher than the peak. It's the total over all the ions that a collision gives, but leaves out excitation followed by autoionisation. Orbitals of like energies are listed together. Atoms beyond Ne have that basis uncontracted, and SBKJC core potentials, after Huo and Kim (Chem. Phys. Lett. 319, 576). Ionisation from those cores is left out.", "on_G₀W₀'s_levels": "The same sum, on ωB97X-D3(BJ)'s orbitals in that basis, with their binding energies from PySCF's G₀W₀ (density-fitted, by analytic continuation), and with no level moved. Each estimates a band of the photoelectron spectrum, without spin–orbit coupling, though beyond about 20 eV a real band often breaks up into satellites. Levels that DFT puts deeper than 40 eV only keep DFT's energies, and are marked so. A level's make-up is Löwdin's, in the free atoms' orbitals. Each spin has levels of its own, which only roughly stand for the ion's multiplets.", "dipole_and_polarisability": "ωB97M-V without its VV10 term, in PySCF, with all electrons in x2c-TZVPPall and diffuse functions. The polarisability is the electronic part alone, from the dipole in small static fields."}, "checks_against_measurements": ["On 1 measured peak cross section of a transition metal's compound, BEB on Hartree–Fock's levels is off by 0.30 Å² (2.0%), but that is too few to judge. BEB on G₀W₀'s levels is off by 9.7%.", "The rates, and the cross sections away from the peak, aren't checked.", "On 23 measured first photoelectron bands of transition metals' compounds (mostly closed shells), G₀W₀ is off by a mean of 0.25 eV (2.6%) and at most 0.7 eV, which passes the limit of 5% that was set beforehand. Their deeper levels aren't checked.", "On 16 measured polarisabilities (of hydrides, halides, three metallocenes and OsO4), ωB97M-V is off by a mean of 0.31 Å³ (3.6%), which passes the limit of 6% that was set beforehand, as do its trends. It had no case like this one, so this counts as unchecked."], "doubts": ["Some of these results are doubtful; see the notes after them."], "vertical_ionisation_energy_eV": {"ωB97M-V": 8.49, "PBE0-D3(BJ)": 8.1, "r²SCAN-D4": 7.96, "B2GP-PLYP-D3(BJ)": 8.28, "CCSD(T)": 8.24}, "Hartree–Fock_orbitals_[binding_eV,kinetic_eV,electrons]": [[7.5, 26.7, 1, "moved to the ionisation energy"], [9.7, 33.5, 1], [10.9, 61.4, 1], [12.2, 51.8, 2], [13.3, 55.2, 1], [13.7, 59.8, 2], [14.0, 61.4, 1], [14.5, 54.5, 2], [15.1, 57.4, 1], [16.5, 54.2, 1], [17.9, 56.1, 2], [19.9, 51.1, 2], [35.2, 75.9, 2], [36.1, 72.8, 2], [54.8, 55.0, 1], [56.1, 54.0, 1], [57.4, 53.3, 1], [61.0, 53.1, 2], [62.6, 52.6, 1], [99.7, 40.2, 1], [103.4, 39.3, 1], [559.5, 794.4, 4]], "BEB_cross_section_Å²": {"10 eV": 0.189, "12 eV": 0.588, "15 eV": 1.46, "20 eV": 3.22, "30 eV": 5.79, "50 eV": 7.92, "70 eV": 8.51, "100 eV": 8.49, "200 eV": 7.07, "500 eV": 4.33, "1000 eV": 2.68}, "its_peak": {"eV": 82, "Å²": 8.58}, "BEB_rate_coefficient_for_Maxwellian_electrons_m³_per_s": {"kT = 2 eV": {"value": 3.1e-16, "with_the_methods'_highest_and_lowest_ionisation_energies": [3.1e-16, 3.9e-16]}, "kT = 3 eV": {"value": 2.1e-15, "with_the_methods'_highest_and_lowest_ionisation_energies": [2.1e-15, 2.4e-15]}, "kT = 5 eV": {"value": 1.2e-14, "with_the_methods'_highest_and_lowest_ionisation_energies": [1.2e-14, 1.3e-14]}, "kT = 10 eV": {"value": 6e-14, "with_the_methods'_highest_and_lowest_ionisation_energies": [6e-14, 6.2e-14]}}, "on_G₀W₀'s_levels": {"G₀W₀_levels_[binding_eV,kinetic_eV,electrons,make-up]": [[7.5, 25.9, 1, "59% Re 6s, 38% Re 5d"], [8.6, 54.5, 1, "59% Re 5d, 21% O 2p"], [9.2, 37.1, 1, "51% Re 5d, 42% Re 6s"], [10.0, 50.6, 2, "96% Re 5d"], [12.2, 59.9, 3, "96% O 2p"], [12.5, 63.4, 1, "96% O 2p"], [13.3, 54.5, 2, "76% O 2p, 24% Re 5d"], [13.5, 57.6, 1, "80% O 2p"], [14.3, 55.5, 1, "67% O 2p, 29% Re 5d"], [16.6, 58.7, 2, "76% O 2p"], [18.3, 52.4, 2, "66% O 2p"], [30.7, 75.7, 3, "76% O 2s"], [31.2, 73.6, 1, "71% O 2s"], [51.5, 54.4, 2, "100% Re 5p", "DFT's"], [52.7, 53.3, 1, "96% Re 5p", "DFT's"], [54.3, 53.5, 3, "99% Re 5p", "DFT's"], [91.4, 40.4, 2, "99% Re 5s", "DFT's"], [523.4, 793.9, 4, "100% O 1s", "DFT's"]], "BEB_cross_section_Å²": {"8 eV": 0.0825, "10 eV": 0.543, "12 eV": 1.3, "15 eV": 2.7, "20 eV": 4.91, "30 eV": 7.76, "50 eV": 9.99, "70 eV": 10.5, "100 eV": 10.3, "200 eV": 8.39, "500 eV": 5.06, "1000 eV": 3.1}, "its_peak": {"eV": 76, "Å²": 10.5}, "BEB_rate_coefficient_for_Maxwellian_electrons_m³_per_s": {"kT = 2 eV": 7e-16, "kT = 3 eV": 4e-15, "kT = 5 eV": 2e-14, "kT = 10 eV": 8.5e-14}, "agreement": "Its first level, at 7.45 eV, is 8% below ωB97M-V's vertical ionisation energy without its spin–orbit shift. Its peak is 23% above that on Hartree–Fock's levels, and its rate at kT = 3 eV is 90% above theirs."}, "in_ωB97M-V": {"dipole_moment_D": 0.59, "mean_polarisability_Å³": 8.49}, "atoms_in_ωB97X-D3(BJ)_Å": "Re 0.000 0.000 0.000; O 1.752 0.085 0.658; H 2.418 -0.606 0.607; O -1.827 -0.334 -0.242; H -2.557 0.133 0.173", "notes_on_the_results": {"doubts": ["The spin–orbit shift, which is only rough for a transition metal's ions, is 0.41 eV for the vertical ionisation energy.", "The doublet of Re(OH)2 lies too close to its quartet to be sure of its spin."]}, "run_times": ["ωB97X-D3(BJ) relaxations of a neutral species, with its vibrations, and its single points in four functionals and with spin–orbit coupling, and its ions at that structure, its Hartree–Fock orbitals and its dipole in small fields, in PySCF (5 atoms): 1,219 s on 4 vCPUs (AMD EPYC).", "ωB97X-D3(BJ) single points of a neutral and its cation, with the neutral's Hartree–Fock orbitals and G0W0 levels, in PySCF (5 atoms): 28 s on 4 vCPUs (AMD EPYC)."]}